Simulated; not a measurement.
{"formula": "AsHSe2", "space_group": "P-1", "property": "electric field gradients and quadrupole couplings", "method": {"name": "r²SCAN+rVV10", "program": "dft", "known_error": "In our tests on 74 crystals, 83 quadrupole couplings of various elements lay typically 10% from the measured ones, and within 25% four times in five, though small ones can be far off."}, "notes": ["The gradients are for atoms at rest. Vzz is the tensor's principal value of largest size. A coupling is the size of eQVzz/h, for the isotope's tabulated quadrupole moment Q (Stone, IAEA, INDC(NDS)-0833, 2021). A site's number counts its element's sites in the structure's order.", "Our tests had no ²H."], "caution": "The crystal's structure or ground state is in some doubt; see the notes after the results.", "values": {"sites": {"As": {"Vzz_1e21_V_per_m2": -10.7, "asymmetry": 0.48, "Vzz_axis": "at 46° to its shortest bond (to Se)", "isotope": "75As", "quadrupole_coupling_size_MHz": 80.1, "highest_NQR_line_MHz": 41.6}, "H": {"Vzz_1e21_V_per_m2": 1.63, "asymmetry": 0.14, "isotope": "2H", "quadrupole_coupling_size_MHz": 0.113, "highest_NQR_line_MHz": 0.088}, "Se1": {"Vzz_1e21_V_per_m2": -44.9, "asymmetry": 0.39}, "Se2": {"Vzz_1e21_V_per_m2": -43.3, "asymmetry": 0.36}}}, "structure": {"cell": {"a": 3.721, "b": 4.066, "c": 11.758, "alpha": 93.45, "beta": 93.8, "gamma": 90.35}, "sites": [["As", "2i", 0.2306, 0.3542, 0.3273], ["H", "2i", 0.0722, 0.8775, 0.8885], ["Se", "2i", 0.2291, 0.3618, 0.1237], ["Se", "2i", 0.2748, 0.2566, 0.6276]], "relaxed_in": "r²SCAN+rVV10", "starting_structure": "a calculated one from the Alexandria database"}, "ground_state": {"method": "r²SCAN+rVV10", "program": "dft", "energy_above_hull_meV_per_atom": 41, "magnetic_order": "none"}, "notes_on_the_results": {"notes": ["By Löwdin's projections, As's p orbital along the axis of Vzz holds 1.06 electrons, and the two across it 0.89 each on average. These counts move charge from anions to cations, so they compare only between sites with like neighbours, and to about 0.03 electron. In our tests an imbalance of under 0.2 electron followed the gradient poorly.", "The remaining notes are on the crystal's structure and ground state.", "In r²SCAN+rVV10, a gap as narrow as this crystal's is often half the real one, or less."]}, "run_times": {"this_property": ["r²SCAN+rVV10 single point with electric field gradients (8 atoms, 240 k-points): 12 s on 16 vCPUs (Intel Xeon).", "r²SCAN+rVV10 single point (8 atoms, 240 k-points): 12 s on 16 vCPUs (Intel Xeon).", "Together these used 6.4 vCPU-minutes."]}}